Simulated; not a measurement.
{"formula": "W3Se4S2", "space_group": "P-6m2", "property": "dielectric response", "method": {"name": "r²SCAN perturbation theory for the field, and r²SCAN+rVV10 finite displacements for the vibrations, at 0 K", "program": "dft", "known_error": "In our tests against measurements, in r²SCAN, electronic permittivities over 5, in transition metals' compounds, were typically 16% too high (12 crystals), and static ones under 20 in those compounds were 13% off (10, mostly measured at room temperature)."}, "notes": ["In our tests on crystals that have gaps under 1.5 eV and no Pb or Bi, the electronic permittivity was up to 40% off.", "The indices and the reflectance, at normal incidence, hold well below the gap and above the vibrations, and the polarisability is by Clausius and Mossotti's relation. A single permittivity is a mean over directions, and the single index and the reflectance follow from the mean electronic permittivity. The principal indices are listed lowest first, and the birefringence is their spread.", "Tensors have x along a and y in the plane of a and b, and a Born tensor is that of the atom at its site's listed position, with a row for each direction of the field. An element's sites are numbered in the structure's order.", "The listed frequencies are harmonic, at Γ and transverse, with each degenerate set given once. Stability away from Γ wasn't calculated.", "The values leave out spin–orbit coupling.", "The remaining notes are on the crystal's structure and ground state.", "With spin–orbit coupling a gap in r²SCAN+rVV10 is usually too narrow, so it needn't be nearer the real one than the gap without."], "caution": "Some of these results are doubtful; see the notes after them.", "structure": {"cell": {"a": 3.253, "c": 20.001}, "sites": [["W", "1a", 0, 0, 0], ["W", "2h", "1/3", "2/3", 0.3197], ["Se", "2g", 0, 0, 0.2356], ["Se", "2g", 0, 0, 0.4038], ["S", "2h", "1/3", "2/3", 0.0768]], "relaxed_in": "r²SCAN+rVV10", "starting_structure": "a calculated one from the Alexandria database"}, "values": {"static_permittivity": 11.0, "electronic_permittivity": 10.9, "ionic_permittivity": 0.09, "refractive_index": 3.3, "principal_refractive_indices": [2.302, 3.706, 3.706], "birefringence": 1.404, "reflectance_below_the_gap": 0.287, "electronic_polarisability_Å3_per_formula_unit": 33.6, "static_permittivity_tensor": [[13.9, 0, 0], [0, 13.9, 0], [0, 0, 5.32]], "electronic_permittivity_tensor": [[13.7, 0, 0], [0, 13.7, 0], [0, 0, 5.3]], "born_charges_e": [{"site": "W1", "mean": -0.36, "tensor": [[-0.34, 0, 0], [0, -0.34, 0], [0, 0, -0.38]]}, {"site": "W2", "mean": -0.88, "tensor": [[-1.11, 0, 0], [0, -1.11, 0], [0, 0, -0.44]]}, {"site": "Se1", "mean": 0.44, "tensor": [[0.55, 0, 0], [0, 0.55, 0], [0, 0, 0.2]]}, {"site": "Se2", "mean": 0.44, "tensor": [[0.55, 0, 0], [0, 0.55, 0], [0, 0, 0.22]]}, {"site": "S", "mean": 0.19, "tensor": [[0.18, 0, 0], [0, 0.18, 0], [0, 0, 0.21]]}], "infrared_active_frequencies_cm-1": [21, 36, 177, 251, 253, 313, 342, 425], "permittivity_that_each_adds": [0.0, 0.0, 0.0, 0.08, 0.0, 0.0, 0.0, 0.0], "other_optical_frequencies_cm-1": [4, 29, 176, 251, 254, 288, 314, 419], "highest_polar_longitudinal_frequency_cm-1": 426}, "ground_state": {"method": "r²SCAN+rVV10", "program": "dft", "energy_above_hull_meV_per_atom": 21, "magnetic_order": "none"}, "notes_on_the_results": {"notes": ["The least direct gap is only 0.87 eV in r²SCAN+rVV10, whose gaps are usually too narrow, so the electronic permittivity and the figures that grow with it may be too large. In our tests r²SCAN's ε∞ was 7% above measurement in GaAs, but 29% in Cu₂O, whose band edge has d states.", "Of the 0.09 that the ions add to the mean permittivity, 0.08 comes from the vibration at 251 cm⁻¹ (kinetic energy 54% Se and 46% W). The polar vibrations' mean frequency, weighted by what each adds and taken over inverse squares, is 257 cm⁻¹. That leaves out those under 251 cm⁻¹, which together add under 0.01.", "The lowest optical vibration's kinetic energy is 54% W and 46% Se, and the highest one's 75% S and 25% W.", "The lowest frequency is too near zero to tell whether the crystal would distort, since for such a vibration a real one under 20 cm⁻¹ can't be told from an imaginary one.", "In this method a strain lowers the structure's energy, so it is mechanically unstable, and these values are for it undistorted.", "The remaining notes are on the crystal's structure and ground state.", "At its size, the gap in r²SCAN+rVV10 is typically 20 to 40% too narrow, by our tests, and can be under half the real one."]}, "run_times": {"this_property": ["r²SCAN+rVV10 finite-difference Γ-point phonons with their ground state (9 atoms, 200 k-points): 58 s on 16 vCPUs (AMD EPYC).", "r²SCAN DFPT permittivity and Born charges with their ground state (9 atoms, 200 k-points, further k-points of its own for the field's response): 26 s on 16 vCPUs (AMD EPYC).", "Together these used 22 vCPU-minutes."]}}